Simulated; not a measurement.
{"formula": "Rb3Sn2I5Br2", "space_group": "I4/mmm", "property": "relaxed structure and formation energy", "method": {"name": "r²SCAN+rVV10", "program": "our DFT code"}, "notes": ["A learned potential took the relaxation's first steps, and DFT finished it. No distortion of lower symmetry was looked for, except any that an order of spins or orbitals brings, so the crystal may be unstable against one.", "The values with spin–orbit coupling rest on a further run, with no atom moved. All the others leave it out. In our tests on six compounds, our DFT code and VASP differed by 0.01 eV per atom on average in the coupling's effect on the formation energy.", "The hull is built from a list of measured and predicted phases of these elements, in the same method. Most of those were relaxed by a learned potential and then loosely by DFT, which in a few left the potential's cell as it was.", "A label such as Rb1 counts that element's sites, in the structure's order.", "The formation energy is relative to bcc Rb, grey Sn, solid I₂ and solid Br₂.", "Our list of phases has no other structure of this formula, so none was compared.", "With spin–orbit coupling a gap in r²SCAN+rVV10 is usually too narrow, so it needn't be nearer the real one than the gap without."], "caution": "Some of these results are doubtful; see the notes after them.", "structure": {"cell": {"a": 6.156, "c": 29.173}, "sites": [["Rb", "2a", 0, 0, 0], ["Rb", "4e", 0, 0, 0.1807], ["Sn", "4e", 0, 0, 0.3909], ["I", "2b", 0, 0, 0.5], ["I", "8g", 0, 0.5, 0.1031], ["Br", "4e", 0, 0, 0.2944]], "relaxed_in": "r²SCAN+rVV10", "before_relaxation": {"source": "a calculated one from the Alexandria database", "space_group": "I4/mmm", "cell": {"a": 6.277, "c": 29.714}, "sites": [["Rb", "2a", 0, 0, 0], ["Rb", "4e", 0, 0, 0.1817], ["Sn", "4e", 0, 0, 0.391], ["I", "2b", 0, 0, 0.5], ["I", "8g", 0, 0.5, 0.1043], ["Br", "4e", 0, 0, 0.2952]]}}, "values": {"formation_energy_eV_per_atom": -1.153, "energy_above_hull_meV_per_atom": 79, "cohesive_energy_eV_per_atom": 2.79, "band_gap_eV": 0.81, "gap_is_direct": true, "least_direct_gap_eV": 0.81, "density_g_per_cm3": 3.87, "volume_Å3_per_atom": 46.06, "magnetic_order": "none", "formation_energy_with_spin_orbit_eV_per_atom": -1.139, "band_gap_with_spin_orbit_eV": 0.58, "least_direct_gap_with_spin_orbit_eV": 0.58, "dimensions_of_bonding": 3, "is_polar": false, "nearest_neighbours_Å": {"Sn–Br": 2.82, "Sn–I": 3.08, "Rb–Br": 3.32, "Rb–I": 3.82}, "neighbours": {"Rb1": "12 I (8 at 4.30 and 4 at 4.35 Å) [RbI₁₂ cuboctahedron]", "Rb2": "1 Br at 3.32 Å and 4 I at 3.82 Å", "Sn": "1 Br at 2.82 Å and 5 I (4 at 3.08 and 1 at 3.18 Å) [SnBrI₅ octahedron, angles 87 to 93°]", "I1": "2 Sn at 3.18 Å (180° apart) and 4 Rb at 4.35 Å", "I2": "2 Sn at 3.08 Å (174° apart) and 4 Rb (2 at 3.82 and 2 at 4.30 Å)", "Br": "1 Sn at 2.82 Å and 1 Rb at 3.32 Å"}, "lowest_mixture_of_other_formulas": [{"formula": "RbSnI3", "space_group": "Pnma", "share_of_atoms": 0.694, "formation_energy_eV_per_atom": -1.028, "structure_is_from": "the Materials Project"}, {"formula": "Rb3Sn2Br7", "space_group": "P2_1/c", "share_of_atoms": 0.167, "formation_energy_eV_per_atom": -1.453, "structure_is_by_analogy": true}, {"formula": "RbBr", "space_group": "Pm-3m", "share_of_atoms": 0.139, "formation_energy_eV_per_atom": -1.985, "structure_is_from": "the Materials Project"}], "energy_above_that_mixture_meV_per_atom": 79}, "notes_on_the_results": {"notes": ["Through its 5 I and 1 Br, Sn shares corners with 5 Sn (Sn–I–Sn 174 to 180°). That count leaves out Rb.", "The RbBr in the mixture lies 3 meV per atom below its usual form, which is in space group Fm-3m (COD 9009737).", "No moments survive from a start with parallel spins.", "The band gap is direct, at the zone-boundary point k = (0.5, 0.5, 0). Here k is in the reciprocal axes of the conventional cell.", "At its size, the gap in r²SCAN+rVV10 is typically 20 to 40% too narrow, by our tests, and can be under half the real one."], "on_the_method": {"known_error": "On compounds with a large volume per atom in our tests, it missed measured formation enthalpies by 0.06 eV per atom and volumes by 1.7% on average. Its competing phases and elements may have used any of our builds. Put on one zero, their energies agreed within 0.13 meV per atom in nine of ten, but about one magnetic run in fifty ended in another state."}}, "run_times": {"relaxation_and_ground_state": ["The learned potential PET-MAD, first guess at the structure, which DFT may not use (12 atoms): 10 s on 4 vCPUs (Intel Xeon).", "Our DFT code, r²SCAN+rVV10 single point, 2 runs (12 atoms, 25 k-points): 17 s and 32 s (spin-polarised) on 4 vCPUs (Intel Xeon).", "Our DFT code, r²SCAN+rVV10 relaxation (12 atoms, 25 k-points, 6 steps): 30 s on 4 vCPUs (Intel Xeon).", "Our DFT code, r²SCAN+rVV10 relaxation (12 atoms, 72 k-points, 3 steps): 5 s on 16 vCPUs (AMD EPYC).", "Our DFT code, r²SCAN+rVV10 single point with band energies, 2 runs (12 atoms, 72 k-points): 7 s (bands at 49 k-points) and 17 s (bands at 23 k-points) on 16 vCPUs.", "Our DFT code, r²SCAN+rVV10 single point with band energies, 2 runs (12 atoms, 72 k-points): 22 s (bands at 5 k-points) and 23 s (bands at 7 k-points) on 4 vCPUs (Intel Xeon).", "Our DFT code, r²SCAN+rVV10+SOC single point with band energies, 2 runs (12 atoms, 25 k-points): 13 s (bands at 5 k-points) and 24 s (with a search for the band edges over many further k-points) on 16 vCPUs (Intel Xeon).", "Together these used 27 vCPU-minutes."]}}